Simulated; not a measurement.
{"formula": "CaMn4Sn6", "space_group": "I-42m", "property": "magnetic ground state among collinear orders", "method": {"name": "r²SCAN", "program": "dft", "known_error": "On metals of V to Ni other than oxides and halides in our tests, it told rightly whether a magnet has a net moment or is an antiferromagnet in 82 of 96, made strong magnets' net moments 14% too large on average, and gave moments to 13 of 22 that have no magnetic order. Its competing phases and elements may have used any of our builds. Put on one zero, their energies agreed within 0.13 meV per atom in nine of ten, but about one magnetic run in fifty ended in another state."}, "notes": ["The moments are spins alone, and a site's is that within a sphere whose radius is about 0.4 of its atom's shortest bond.", "A label such as Sn2 counts that element's sites, in the structure's order.", "The values with spin–orbit coupling rest on a further run, with no atom moved and the spins started along c. All the others leave it out.", "r²SCAN puts grey tin, the reference for Sn, about 0.1 eV per atom too far below white tin, the metal (against the real difference in Mehl et al., arXiv:2010.07168). So a metal's formation energy can be about 0.1 eV too high for each Sn atom, as our fit to measured intermetallics also finds, with a wide scatter. That changes its energy above the hull only where elemental Sn is a competing phase.", "Plain r²SCAN's moments in the antiferromagnetic metals that we tested were about right where the measured ones are large, but 1 to 2 μB too high where those are about 2 μB or less. Plain r²SCAN also gives moments, small or large, to many metals that have no magnetic order.", "r²SCAN's large moments on Mn made several metals' volumes over 5% too large in our tests."], "caution": "Some of these results are doubtful; see the notes after them.", "structure": {"cell": {"a": 7.031, "c": 9.893}, "sites": [["Ca", "2a", 0, 0, 0], ["Mn", "8i", 0.1486, 0.1486, 0.4202], ["Sn", "4c", 0, 0.5, 0], ["Sn", "8i", 0.2, 0.2, 0.704]], "relaxed_in": "r²SCAN", "starting_structure": "a calculated one from the Open Quantum Materials Database"}, "values": {"magnetic_order": "antiferromagnetic", "kind_of_order_is_decided_in_this_method": true, "net_moment_μB_per_formula_unit": 0.0, "site_moments_μB": {"Mn": [3.35, -3.35], "Sn2": [0.1, -0.1, 0.04, -0.04]}, "with_spin_orbit": {"sizes_of_spin_moments_μB": {"Mn": 3.35}}, "without_it_on_the_same_k_points": {"sizes_of_spin_moments_μB": {"Mn": 3.35}}, "list_of_orders": [{"order": "the ground state's order (spins opposed in none of the Mn–Mn pairs at 2.64 Å and half at 5.12 Å)", "energy_meV_per_magnetic_atom": -110}, {"order": "spins opposed in all of the Mn–Mn pairs at 2.64 Å and half at 5.12 Å", "energy_meV_per_magnetic_atom": -62}, {"order": "spins opposed in all of the Mn–Mn pairs at 2.64 Å and all at 5.12 Å", "energy_meV_per_magnetic_atom": -59}, {"order": "spins opposed in none of the Mn–Mn pairs at 2.64 Å and all at 5.12 Å", "energy_meV_per_magnetic_atom": -56}, {"order": "parallel spins", "energy_meV_per_magnetic_atom": 0}]}, "ground_state": {"method": "r²SCAN", "program": "dft", "energy_above_hull_meV_per_atom": 107}, "notes_on_the_results": {"notes": ["By their coarse meshes of k-points, the list's energies can be several meV off.", "Spins are parallel out to 2.96 Å, and opposed in half of the Mn–Mn pairs at 5.07 Å and in all at 5.19 Å. The spins form (110) layers 1.5 to 2.0 Å apart, three up and three down.", "This is the lowest state found from 11 collinear starts. The list's distances and energies, per Mn, are from rougher runs with fewer k-points, on the structure relaxed from parallel spins. With the two compared states relaxed and with the full k-points, this state lies 126 meV per Mn below parallel spins. The list leaves out further states, from −39 up.", "In its magnetic order, a distortion shifts atoms by up to 0.06 Å, which is averaged out in the structure that is given."]}}